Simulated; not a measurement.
{"formula": "Ag3CuS2", "space_group": "I4_1/a", "property": "dielectric response", "method": {"name": "r²SCAN perturbation theory, at 0 K", "program": "dft", "known_error": "In our tests against measurements, in r²SCAN, electronic permittivities over 5, in transition metals' compounds, were typically 16% too high (12 crystals), and static ones under 20 in those compounds were 13% off (10, mostly measured at room temperature)."}, "notes": ["In our tests on crystals that have gaps under 1.5 eV and no Pb or Bi, the electronic permittivity was up to 40% off.", "Our six compounds of Cu had electronic permittivities 15 to 38% too high.", "The indices and the reflectance, at normal incidence, hold well below the gap and above the vibrations, and the polarisability is by Clausius and Mossotti's relation. A single permittivity is a mean over directions, and the single index and the reflectance follow from the mean electronic permittivity. The principal indices are listed lowest first, and the birefringence is their spread.", "Tensors have x along a and y in the plane of a and b, and a Born tensor is that of the atom at its site's listed position, with a row for each direction of the field. An element's sites are numbered in the structure's order.", "The listed frequencies are harmonic, at Γ and transverse, with each degenerate set given once. Stability away from Γ wasn't calculated.", "The remaining notes are on the crystal's structure and ground state.", "r²SCAN puts Cu's and Ag's filled d levels too high, so such a compound's gap is typically 0.6 to 1.1 eV too narrow, and can close."], "caution": "Some of these results are doubtful; see the notes after them.", "values": {"static_permittivity": 16.4, "electronic_permittivity": 8.74, "ionic_permittivity": 7.68, "refractive_index": 2.96, "principal_refractive_indices": [2.93, 2.97, 2.97], "birefringence": 0.04, "reflectance_below_the_gap": 0.245, "electronic_polarisability_Å3_per_formula_unit": 19.8, "static_permittivity_tensor": [[17.7, 0, 0], [0, 17.7, 0], [0, 0, 13.9]], "electronic_permittivity_tensor": [[8.82, 0, 0], [0, 8.82, 0], [0, 0, 8.58]], "born_charges_e": [{"site": "Ag1", "mean": 0.94, "tensor": [[0.96, -0.08, -0.08], [-0.08, 0.73, -0.15], [0.08, -0.06, 1.14]]}, {"site": "Ag2", "mean": 1.13, "tensor": [[0.9, -0.04, -0.23], [-0.03, 1.32, 0.12], [-0.24, 0.04, 1.17]]}, {"site": "Cu", "mean": 0.41, "tensor": [[0.95, -0.07, 0], [-0.01, 0.07, 0], [0, 0, 0.22]]}, {"site": "S", "mean": -1.81, "tensor": [[-1.99, -0.02, -0.06], [-0.07, -1.58, 0.16], [-0.04, 0.01, -1.85]]}], "infrared_active_frequencies_cm-1": [21, 25, 27, 35, 40, 45, 47, 65, 67, 89, 102, 125, 142, 213, 234, 270, 285, 294, 376], "permittivity_that_each_adds": [0.1, 0.05, 1.63, 0.0, 0.74, 0.54, 0.81, 0.61, 1.55, 0.07, 0.08, 0.09, 0.03, 0.85, 0.04, 0.33, 0.01, 0.05, 0.11], "other_optical_frequencies_cm-1": [2, 32, 38, 39, 48, 49, 51, 52, 59, 60, 64, 64, 76, 78, 83, 90, 95, 105, 119, 137, 192, 207, 207, 213, 243, 257, 259, 300, 301, 309, 314, 374], "highest_polar_longitudinal_frequency_cm-1": 380}, "structure": {"origin_choice": 2, "cell": {"a": 9.183, "c": 10.935}, "sites": [["Ag", "8c", 0, 0, 0], ["Ag", "16f", 0.1421, 0.0044, 0.5757], ["Cu", "8e", 0, 0.25, 0.4723], ["S", "16f", 0.0145, 0.4847, 0.7776]], "relaxed_in": "r²SCAN", "starting_structure": "a calculated one from the Materials Project"}, "ground_state": {"method": "r²SCAN", "program": "dft", "energy_above_hull_meV_per_atom": 13, "magnetic_order": "none"}, "notes_on_the_results": {"notes": ["The least direct gap is only 1.35 eV in r²SCAN, whose gaps are usually too narrow, so the electronic permittivity and the figures that grow with it may be too large. In our tests r²SCAN's ε∞ was 7% above measurement in GaAs, but 29% in Cu₂O, whose band edge has d states.", "Of the 7.68 that the ions add to the mean permittivity, 1.63 comes from the vibration at 27 cm⁻¹ (kinetic energy 91% Ag), 1.55 from that at 67 cm⁻¹ (45% Ag, 28% Cu and 27% S) and 0.85 from that at 213 cm⁻¹ (80% S and 18% Ag). The polar vibrations' mean frequency, weighted by what each adds and taken over inverse squares, is 44 cm⁻¹. That leaves out those under 25 cm⁻¹, which together add only 0.10.", "The lowest optical vibration's kinetic energy is 91% Ag, and the highest one's 53% S and 47% Cu.", "The lowest frequency is too near zero to tell whether the crystal would distort, since for such a vibration a real one under 20 cm⁻¹ can't be told from an imaginary one.", "The structure's symmetry forbids piezoelectricity.", "The remaining notes are on the crystal's structure and ground state.", "The crystal's relaxation moved far from the starting structure."]}, "run_times": {"this_property": ["r²SCAN DFPT Γ-point phonons, permittivity and Born charges with their ground state (24 atoms, 4×4×4 k-mesh, further k-points of its own for the field's response): 2.7 min on 16 vCPUs (AMD EPYC).", "r²SCAN DFPT Γ-point phonons with their ground state (24 atoms, 192 k-points): 5.0 min on 16 vCPUs (AMD EPYC).", "Together these used 2.1 vCPU-hours."]}}